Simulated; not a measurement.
{"formula": "CaTi2O4", "space_group": "Cmcm", "property": "band gap and magnetic moments under pressure", "method": {"name": "r²SCAN+U (U = 1.4 eV on Ti), from cells of slightly less and more volume with the shape and atoms relaxed, at 0 K", "program": "dft", "known_error": "In our tests of r²SCAN on nine mostly stiff crystals without moments, the gap's dE/d ln V was on average 1.0 eV from the measured one and its dE/dP 7 meV per GPa, though a soft crystal's error per GPa can be many times that, and those tests say nothing of a magnet's slopes."}, "notes": ["The remaining notes are on the crystal's structure and ground state.", "r²SCAN+U can choose the wrong magnetic order, or give one to a crystal that really has none.", "A U can give moments to a compound with one d electron that really has none, as it does the metal SrVO₃, and VO₂, whose ions really pair."], "caution": "The crystal's structure or ground state is in some doubt; see the notes after the results.", "structure": {"cell": {"a": 3.094, "b": 10.024, "c": 9.987}, "sites": [["Ca", "4c", 0, 0.1142, 0.25], ["Ti", "8f", 0, 0.368, 0.0678], ["O", "4a", 0, 0, 0], ["O", "4c", 0, 0.4408, 0.25], ["O", "8f", 0, 0.2722, 0.6072]], "relaxed_in": "r²SCAN+U (U = 1.4 eV on Ti)", "starting_structure": "a measured one from the Crystallography Open Database"}, "values": {"gap_slope_with_pressure_meV_per_GPa": -18.8, "gap_slope_with_log_volume_eV": 3.32, "least_direct_gap_slope_with_log_volume_eV": 3.32, "log_moment_slope_with_log_volume": 0.5, "hydrostatic_bulk_modulus_GPa": 176}, "ground_state": {"method": "r²SCAN+U", "program": "dft", "energy_above_hull_meV_per_atom": 0, "band_gap_eV": 1.26, "magnetic_order": "antiferromagnetic"}, "notes_on_the_results": {"notes": ["With 2% less and more volume (steps of 0.02 in ln V), and the shape and atoms relaxed, in the same magnetic order, the pressure changes by +3.68 and −3.37 GPa, which is a bulk modulus of 176 GPa. Each 1% of volume changes a by 0.36%, b by 0.33% and c by 0.31%.", "The r²SCAN+U gap changes by −67 meV when squeezed and by +65 meV when stretched, so dE/d ln V is 3.32 eV and dE/dP is −18.8 meV per GPa.", "The gap stays direct, so the least direct gap has nearly the same slope.", "The integral of the spin density's size, which is 0.27 μB per atom, changes by −1.01% when squeezed and by +0.98% when stretched, so d ln m/d ln V is 0.50.", "The remaining notes are on the crystal's structure and ground state.", "Only estimates put some other structures of this formula higher, so one may still be lower. They rest on stored DFT results in the DFT code's r²SCAN+U+rVV10, shifted by a fit to the scale of the DFT code's r²SCAN+U. Only the shift depends on structures that a learned potential relaxed.", "The lowest calculated mixture of competing phases rests on the fitted energy of Ti, with which that metal's compounds are usually off by 0.1 eV for each of its atoms, and seldom by over 0.3. Alloys and other metal-rich compounds of Ti are left out in r²SCAN+U, and one of them might lower the mixture."]}, "run_times": {"this_property": ["r²SCAN+U relaxation in a fixed cell, 7 runs (28 atoms, 126 k-points, spin-polarised): from 43 s (1 step) to 3.8 min (3 steps) on 16 vCPUs, summing to 14 min.", "r²SCAN+U single point with band energies, 3 runs (28 atoms, 126 k-points, bands at 49 k-points, spin-polarised): 25 to 51 s each on 16 vCPUs (AMD EPYC), summing to 1.8 min.", "Together these used 4.2 vCPU-hours."]}}